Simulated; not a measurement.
{"formula": "Sc6PTe3Se2", "space_group": "C2/m", "property": "surface energy and work function", "of": {"face": "(0 1 0)", "termination": "TeSe, with 2 Sc at 0.17 Å beneath it as cut"}, "method": {"name": "r²SCAN on a slab", "program": "dft", "known_error": "In our r²SCAN tests, work functions were 0.2 eV too low on average and up to 0.7 (37 faces of 16 crystals), and five elements' mean surface energies within 21% of measurement; compounds' are untested."}, "notes": ["The surface stress is rough: in our test on one face of a metal, it went from 0.8 to 1.9 N/m with the mesh and the thickness.", "The cut breaks 8.8 Sc–Se (2.76 Å) and 8.8 Sc–Te (3.08 Å) bonds per nm², for the two new faces together.", "The slab is bare and stoichiometric. A learned potential (PET-OMat) chose its cut and starting positions, from which r²SCAN relaxed it. A reconstruction may have been missed, and no other thickness was tried.", "The values leave out spin–orbit coupling."], "values": {"surface_energy_J_per_m2": 0.73, "work_function_eV": 3.24, "tensile_surface_stress_averaged_over_directions_N_per_m": 1.2, "outer_atoms_move_out_from_slab_middle_A": {"Se": 0.02, "Te": 0.19}}, "structure": {"cell": {"a": 6.878, "b": 11.934, "c": 6.998, "beta": 109.08}, "sites": [["Sc", "4i", 0.2371, 0, 0.7867], ["Sc", "8j", 0.2237, 0.1545, 0.2094], ["P", "2a", 0, 0, 0], ["Te", "2d", 0, 0.5, 0.5], ["Te", "4h", 0, 0.1721, 0.5], ["Se", "4g", 0, 0.3342, 0]], "relaxed_in": "r²SCAN", "starting_structure": "a calculated one from the Alexandria database", "slab": {"atoms": 24, "thickness_A": 11.9, "surface_cell": {"a": 6.88, "b": 7.0, "gamma": 70.9}}}, "ground_state": {"method": "r²SCAN", "program": "dft", "energy_above_hull_meV_per_atom": 20, "magnetic_order": "none"}, "run_times": {"this_property": ["The learned potential PET-OMat, first guess at the structure, which DFT may not use (12 atoms): 7 s on 4 vCPUs (AMD EPYC).", "The learned potential PET-OMat, screening and relaxations of candidate slabs, 3 runs (at most 112 atoms): from 46 s (1 face) to 7.4 min (17 faces) on 16 vCPUs, summing to 9.4 min.", "r²SCAN relaxation in a fixed cell, 3 runs (cell with vacuum): from 91 s (24 atoms, 36 k-points, 4 steps) to 2.0 min (48 atoms, 20 k-points, 5 steps) on 16 vCPUs (Intel Xeon), summing to 5.1 min.", "r²SCAN single point, 6 runs: from 43 s to 2.5 min (both of those: 48 atoms, 35 k-points, cell with vacuum) on 16 vCPUs (Intel Xeon), summing to 8.7 min.", "Together these used 6.2 vCPU-hours.", "These runs were for 3 cuts of its faces together."]}}